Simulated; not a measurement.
{"formula": "ScCoRuIn", "space_group": "F-43m", "property": "orbital make-up of the electronic states", "method": {"name": "r²SCAN, with Löwdin's projections of the states", "program": "our DFT code", "known_error": "In our tests on 61 crystals, our DFT code and VASP agreed within 0.05 eV on a centre and 1 point on a share nine times in ten, but another choice of orbitals often changes a share by 10 to 60% of itself, and typically moves a centre by 0.1 eV, or by 0.3 for an early metal's d and 0.7 for a metal's p."}, "notes": ["Our DFT code projects the states on free atoms' orbitals, made orthogonal by Löwdin's method, and our own script averages over energy, so counts and shares are approximate.", "A shell's centre is the mean energy of the middle 80% of its filled states, over all its element's atoms, and its marks are the means around their 10% and 90% points. Its count includes its share of the bonds, so a formally empty shell has one too.", "Energies are from the Fermi level, and states are counted down to −12 eV, or −17 for Sc 3d, In 5s and In 5p. A shell may have gaps between its marks, so its centre is a mean and needn't be a level. Weight in a distant band can pull a mark far out, and the centre too.", "Densities of states are of both spins, and are converged to about 5%, except beside narrow peaks and in dips. Those at the Fermi level are averaged over about 0.1 eV, so beside a steep edge they take in its tail.", "The rest of the states lies in shells that aren't named, such as most elements' outer s, or in no orbital, as between the atoms. Most metals' empty p shells aren't projected on, so their neighbours' counts and shares take in part of that weight.", "The d shell of Sc is wide enough to take in part of the neighbours' states, so its weight in the filled states and at the Fermi level can be too high.", "These states are calculated without spin–orbit coupling, which would split In 5p.", "The remaining notes are on the crystal's structure and ground state.", "r²SCAN puts the magnetic metals Cr, Fe and Co too low in energy beside many of their compounds, so one that has been made can seem unstable, most of all where that element is among its competing phases.", "r²SCAN can give a metal moments that are too large, or that the real one lacks, and can choose the wrong order."], "caution": "The crystal's structure or ground state is in some doubt; see the notes after the results.", "values": {"filled_shells": {"Sc 3d": {"electrons_per_atom": 1.8, "centre_eV": -1.87, "lower_mark_eV": -4.7, "upper_mark_eV": -0.4}, "Co 3d": {"electrons_per_atom": 7.8, "centre_eV": -1.6, "lower_mark_eV": -2.9, "upper_mark_eV": -0.5}, "Ru 4d": {"electrons_per_atom": 7.6, "centre_eV": -1.54, "lower_mark_eV": -3.3, "upper_mark_eV": -0.5}, "In 5s": {"electrons_per_atom": 1.1, "centre_eV": -6.26, "lower_mark_eV": -7.5, "upper_mark_eV": -2.4}, "In 5p": {"electrons_per_atom": 2.4, "centre_eV": -2.8, "lower_mark_eV": -4.6, "upper_mark_eV": -0.5}}, "states_at_the_fermi_level_per_eV_per_atom": 0.77, "mean_states_per_eV_per_atom_in_ranges_from_the_fermi_level": {"−1.5 to 0 eV": 1.63, "−0.3 to 0 eV": 0.94, "0 to 0.3 eV": 0.48, "0 to 1.5 eV": 0.49}, "shares_at_the_fermi_level_percent": {"Ru 4d": 24, "Co 3d": 23, "In 5p": 23, "Sc 3d": 20, "In 5s": 2, "the rest": 9}, "states_at_the_fermi_level_per_eV_per_atom_of_its_element": {"Sc 3d": 0.6, "Co 3d": 0.7, "Ru 4d": 0.75, "In 5s": 0.073, "In 5p": 0.7}}, "structure": {"cell": {"a": 6.352}, "sites": [["Sc", "4a", 0, 0, 0], ["Co", "4c", 0.25, 0.25, 0.25], ["Ru", "4d", 0.75, 0.75, 0.75], ["In", "4b", 0.5, 0.5, 0.5]], "relaxed_in": "r²SCAN", "starting_structure": "a calculated one from the Open Quantum Materials Database"}, "ground_state": {"method": "r²SCAN", "program": "our DFT code", "energy_above_hull_meV_per_atom": 119, "magnetic_order": "antiferromagnetic"}, "notes_on_the_results": {"notes": ["Within 1.5 eV of the Fermi level the density of states, per eV and atom and averaged over about 0.1 eV, is highest (2.47) at −1.00 eV. It stays above half of that from −1.98 to −0.38 eV, which reaches beyond those 1.5 eV. Within 1.5 eV of the Fermi level it is lowest (0.10) at +0.75 eV.", "The remaining notes are on the crystal's structure and ground state.", "In its magnetic order, a distortion strains the crystal by up to 0.2%, which is averaged out in the structure that is given."]}, "run_times": {"this_property": ["Our DFT code, r²SCAN single point with density of states (8 atoms, 9×9×9 k-mesh, 17×17×17 k-mesh for the density of states, spin-polarised): 81 s on 16 vCPUs (Intel Xeon)."]}}